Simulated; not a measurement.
{"formula": "Ti6SnN", "space_group": "R-3m", "property": "Bader charges", "method": {"name": "r²SCAN, with Bader's analysis of the density", "program": "our DFT code", "known_error": "In our tests on over 100 crystals, our DFT code's and VASP's mean charges of an element differed by 0.01 e in the median, and by about 0.3 e at most, in perchlorates, where our DFT code's match a calculation with all the electrons."}, "notes": ["A Bader charge is not an oxidation state: in a salt it's usually smaller, and in an alloy it also counts how the atoms share the space.", "Our own script averages the atoms' charges, and gives any maximum of the density on a bond between two like atoms of a non-metal or metalloid to those atoms.", "Electrons between the atoms, as in an electride, count as an atom's unless the density has a maximum there.", "The values leave out spin–orbit coupling."], "values": {"mean_charges_e": {"Ti": 0.64, "Sn": -1.74, "N": -2.11}, "mean_basin_volumes_Å3": {"Ti": 14.7, "Sn": 28.1, "N": 12.3}}, "structure": {"cell": {"a": 8.018, "c": 6.933}, "sites": [["Ti", "18h", 0.128, 0.872, 0.6495], ["Sn", "3a", 0, 0, 0], ["N", "3b", 0, 0, 0.5]], "relaxed_in": "r²SCAN", "starting_structure": "a calculated one from the Alexandria database"}, "ground_state": {"method": "r²SCAN", "program": "our DFT code", "energy_above_hull_meV_per_atom": 66, "magnetic_order": "none"}, "run_times": {"this_property": ["Our DFT code, r²SCAN single point with Bader charges (8 atoms, 800 k-points): 19 s on 4 vCPUs (AMD EPYC)."]}}